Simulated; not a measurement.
{"material": "Mo(110) on MoN(10−11) (δ-MoN structure)", "family": "metal films on conducting carbides and nitrides", "design": {"metal": "Mo(110)", "substrate": "MoN(10-11)"}, "interface": "Mo(110) on MoN(10−11) (δ-MoN structure)", "metal_structure": "bcc", "model": "A clean film on a clean face, at 0 K. It is strained to a common cell with at least six of its atoms to a layer, and never to a smaller one or a multiple of that, even where the two lattices match, so it usually meets the face at many different sites. The work of adhesion is the work to part them, or twice the metal's surface energy if that is less. The contact angle follows from it by the Young–Dupré equation.", "method": "r²SCAN+rVV10 with PAW at 450 eV, in the DFT code. The learned potential PET-MAD searched for the face's reconstruction and the film's placing, and DFT relaxed the lowest that it found, with the ceramic's lower half held and the film's outer layers rigid. There is no dipole correction. Each material's crystal and surface energy, and an insulator's band edges, were calculated once beforehand, and aren't among this design's timed runs.", "check_against_measurements": {"summary": "The work of adhesion was compared with published wetting, mostly read at second hand (Samsonov 1980, Xiao 1996, Nicholas 1998, Frage 2002, and others). Nearly all is of liquid drops, whose works were divided by 0.78, the median ratio of the liquids' measured tensions to the calculated surface energies. Only six pairs on these crystals were scored, too few for a verdict. Changes between Ag, Cu, Co and Ni on TiN were 0.89 J/m² off, against 1.68 for predicting none. The one change of substrate was 2.7 J/m² off, against a single doubtful angle for Co on ZrN, so the least change is supported only for a change of metal. On TiN and TiC, Ag, Cu, Co and Sn came out 0.5 to 1.2 J/m² too high. Pairs that reacted in the laboratory or were disputed were left out, though some are allowed here, such as Co on TiC. The angle was not scored, and the height is unchecked. Those six are all on the rock salt structure. Two that were found later, Cu on Mo₂C and Ag on Ti₂SnC, were missed by 0.1 and 0.2 J/m². The second was calculated to wet fully, so its value is just twice silver's surface energy. The other structures are unchecked, as are films of Sb, Bi and compounds.", "properties": {"work of adhesion": {"bar": "missed, with an error in a change of 1.30 J/m² where at most 0.45 was allowed, on 4 independent changes where 8 were needed", "least_change_taken_as_resolved": "1.5 J/m²"}}}, "work_of_adhesion_J_per_m2": 4.9, "work_to_part_J_per_m2": 4.9, "work_to_part_before_sides_relax_J_per_m2": 5.46, "work_to_part_by_PET_MAD_J_per_m2": 3.92, "contact_angle_degrees": 63, "metal_surface_energy_J_per_m2": 3.37, "ceramic_surface_energy_mean_of_both_faces_J_per_m2": 2.66, "first_layer_above_highest_ceramic_atom_angstrom": 1.71, "first_layer_to_nearest_ceramic_atom": {"Mo–N": {"least_angstrom": 2.13, "mean_angstrom": 2.31}, "Mo–Mo": {"least_angstrom": 2.61, "mean_angstrom": 2.72}}, "in_the_top_angstrom_of_a_cell_of_the_bare_face": "4 N and 4 Mo", "area_angstrom2": 42.9, "film_principal_strains": [0.0512, -0.0259], "angle_as_laid_between_film_shortest_in_plane_bond_and_face_shortest_repeat_degrees": 0.0, "k_mesh": [5, 4, 1], "crystals": ["MoN is indexed in P63mc, with a = 5.723 Å, c = 5.630 Å, as DFT relaxed it. It started from the Crystallography Open Database's entry 1532798, which PET-MAD relaxed first."], "structure_relaxed_by_PET_MAD": {"cell_angstrom": [[-2.04, 5.347, 0.0], [-8.028, 0.0, 0.0], [0.0, 0.0, 29.397]], "elements": ["N", "N", "Mo", "Mo", "Mo", "Mo", "N", "N", "N", "N", "Mo", "Mo", "Mo", "Mo", "N", "N", "N", "N", "Mo", "Mo", "Mo", "Mo", "N", "N", "N", "N", "Mo", "Mo", "Mo", "Mo", "N", "N", "N", "N", "Mo", "Mo", "Mo", "Mo", "N", "N", "N", "N", "Mo", "Mo", "Mo", "Mo", "N", "N", "Mo", "Mo", "Mo", "Mo", "Mo", "Mo", "Mo", "Mo", "Mo", "Mo", "Mo", "Mo", "Mo", "Mo", "Mo", "Mo", "Mo", "Mo", "Mo", "Mo", "Mo", "Mo", "Mo", "Mo"], "positions_angstrom": [[-5.031, 4.206, 5.5], [-4.025, 1.526, 5.52], [-1.941, 2.321, 5.948], [-6.871, 5.025, 5.96], [-5.856, 2.369, 5.959], [-2.977, 4.99, 5.964], [-6.966, 0.403, 6.04], [-7.997, 3.076, 6.036], [-1.997, 0.79, 7.403], [-3.0, 3.429, 7.4], [-5.073, 4.184, 7.582], [-9.062, 4.22, 7.509], [-8.029, 1.51, 7.502], [-4.049, 1.525, 7.6], [-6.006, 2.297, 8.037], [-7.023, 4.98, 8.037], [-8.805, 2.761, 9.15], [-7.881, 0.061, 9.165], [-5.819, 0.828, 9.644], [-2.784, 3.406, 9.602], [-1.848, 0.952, 9.602], [-6.798, 3.532, 9.653], [-4.776, 4.304, 9.768], [-3.882, 1.582, 9.885], [-7.953, 4.619, 11.18], [-6.899, 1.963, 11.172], [-8.942, 2.669, 11.313], [-4.936, 2.778, 11.306], [-5.922, 5.327, 11.31], [-7.967, 0.078, 11.291], [-1.918, 0.813, 11.775], [-2.889, 3.501, 11.746], [-4.696, 1.267, 12.883], [-5.766, 3.909, 12.946], [-3.75, 4.661, 13.391], [-6.674, 1.968, 13.383], [-7.734, 4.744, 13.378], [-2.743, 2.07, 13.397], [-8.72, 2.782, 13.52], [-7.739, 0.095, 13.527], [-3.785, 3.18, 14.946], [-2.756, 0.508, 14.902], [-4.795, 1.165, 15.084], [-0.789, 1.213, 14.998], [-1.8, 3.882, 15.007], [-5.829, 3.859, 15.093], [-7.784, 4.569, 15.551], [-6.758, 1.894, 15.551], [-9.759, 5.841, 17.281], [-8.735, 3.164, 17.29], [-6.8, 4.911, 17.398], [-5.777, 2.236, 17.39], [-11.736, 3.926, 17.124], [-12.752, 6.598, 17.129], [-11.281, 6.202, 19.372], [-10.259, 3.529, 19.374], [-8.276, 5.34, 19.506], [-7.255, 2.664, 19.504], [-5.22, 4.439, 19.48], [-4.198, 1.767, 19.48], [-9.78, 5.776, 21.674], [-8.76, 3.102, 21.674], [-6.764, 4.885, 21.674], [-5.744, 2.211, 21.674], [-11.776, 3.993, 21.674], [-12.796, 6.667, 21.674], [-11.288, 6.222, 23.897], [-10.268, 3.548, 23.897], [-8.272, 5.33, 23.897], [-7.252, 2.656, 23.897], [-5.256, 4.439, 23.897], [-4.236, 1.765, 23.897]]}, "structure_relaxed_by_DFT": {"cell_angstrom": [[-2.04, 5.347, 0.0], [-8.028, 0.0, 0.0], [0.0, 0.0, 29.397]], "elements": ["N", "N", "Mo", "Mo", "Mo", "Mo", "N", "N", "N", "N", "Mo", "Mo", "Mo", "Mo", "N", "N", "N", "N", "Mo", "Mo", "Mo", "Mo", "N", "N", "N", "N", "Mo", "Mo", "Mo", "Mo", "N", "N", "N", "N", "Mo", "Mo", "Mo", "Mo", "N", "N", "N", "N", "Mo", "Mo", "Mo", "Mo", "N", "N", "Mo", "Mo", "Mo", "Mo", "Mo", "Mo", "Mo", "Mo", "Mo", "Mo", "Mo", "Mo", "Mo", "Mo", "Mo", "Mo", "Mo", "Mo", "Mo", "Mo", "Mo", "Mo", "Mo", "Mo"], "positions_angstrom": [[-5.031, 4.206, 5.5], [-4.025, 1.526, 5.52], [-1.941, 2.321, 5.948], [-6.871, 5.025, 5.96], [-5.856, 2.369, 5.959], [-2.977, 4.99, 5.964], [-6.966, 0.403, 6.04], [-7.997, 3.076, 6.036], [-1.997, 0.79, 7.403], [-3.0, 3.429, 7.4], [-5.073, 4.184, 7.582], [-9.062, 4.22, 7.509], [-8.029, 1.51, 7.502], [-4.049, 1.525, 7.6], [-6.006, 2.297, 8.037], [-7.023, 4.98, 8.037], [-8.805, 2.761, 9.15], [-7.881, 0.061, 9.165], [-5.819, 0.828, 9.644], [-2.784, 3.406, 9.602], [-1.848, 0.952, 9.602], [-6.798, 3.532, 9.653], [-4.776, 4.304, 9.768], [-3.882, 1.582, 9.885], [-7.955, 4.611, 11.154], [-6.882, 1.97, 11.163], [-8.903, 2.642, 11.316], [-4.935, 2.787, 11.323], [-5.918, 5.32, 11.321], [-7.948, 0.113, 11.298], [-1.912, 0.81, 11.769], [-2.861, 3.503, 11.726], [-4.707, 1.266, 12.864], [-5.807, 3.892, 12.934], [-3.747, 4.644, 13.342], [-6.696, 1.917, 13.36], [-7.767, 4.755, 13.358], [-2.745, 2.083, 13.36], [-8.705, 2.774, 13.513], [-7.753, 0.078, 13.514], [-3.791, 3.179, 14.902], [-2.76, 0.503, 14.84], [-4.771, 1.184, 15.083], [-0.807, 1.199, 15.004], [-1.806, 3.861, 15.009], [-5.803, 3.859, 15.084], [-7.803, 4.586, 15.524], [-6.775, 1.895, 15.522], [-9.729, 5.84, 17.246], [-8.71, 3.172, 17.264], [-6.769, 4.95, 17.35], [-5.759, 2.272, 17.351], [-11.766, 4.021, 17.093], [-12.766, 6.682, 17.117], [-11.252, 6.246, 19.358], [-10.23, 3.576, 19.362], [-8.246, 5.386, 19.481], [-7.224, 2.71, 19.479], [-5.194, 4.474, 19.441], [-4.171, 1.804, 19.432], [-9.75, 5.816, 21.629], [-8.729, 3.142, 21.629], [-6.733, 4.924, 21.629], [-5.713, 2.25, 21.629], [-11.746, 4.033, 21.629], [-12.766, 6.707, 21.629], [-11.258, 6.261, 23.852], [-10.237, 3.588, 23.852], [-8.241, 5.37, 23.852], [-7.221, 2.696, 23.852], [-5.225, 4.479, 23.852], [-4.205, 1.805, 23.852]]}, "run_times": ["search of a film's placings with PET-MAD (72 atoms): 43 s on 16 vCPUs (Intel Xeon).", "r²SCAN+rVV10 relaxation of a slab, 5 runs (24 to 72 atoms): 28 to 220 s each on 16 vCPUs (AMD EPYC)."]}